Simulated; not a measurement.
{"formula": "Cu2NiGeO4", "space_group": "Fmm2", "property": "magnetocrystalline anisotropy and orbital moments", "method": {"name": "r²SCAN with spin–orbit coupling, by second variation with a local stand-in for r²SCAN's exchange–correlation kernel in the spins' response", "program": "dft", "known_error": "On 20 ferromagnetic metals in our tests, given their measured structures and orders, it had the measured easy direction for 15 and the anisotropy constant within a factor of two for 10, but another order can reverse its sign."}, "notes": ["These values belong to the calculated collinear order, which may well not be the real one, and another order would have others.", "The finest k-mesh has 3,456 points, with 62 empty bands and a smearing of 0.1 eV.", "An element's sites are numbered as they come in the structure.", "The remaining notes are on the crystal's structure and ground state.", "r²SCAN binds monovalent Cu in oxides too weakly against divalent Cu and the metal, by about 0.1 eV for each Cu atom in our test against measurement. So it makes Cu₂O unstable against CuO and Cu, though the real one is stable.", "r²SCAN+U can choose the wrong magnetic order, or give one to a crystal that really has none."], "caution": "The crystal's structure or ground state is in some doubt; see the notes after the results.", "structure": {"cell": {"a": 6.141, "b": 6.515, "c": 9.265}, "sites": [["Cu", "8b", 0.25, 0.25, 0], ["Ni", "4a", 0, 0, 0.2225], ["Ge", "4a", 0, 0, 0.7597], ["O", "8c", 0, 0.2193, 0.6481], ["O", "8d", 0.2441, 0, 0.8617]], "relaxed_in": "r²SCAN+U (U = 2.4 eV on Ni)", "starting_structure": "a calculated one from the Alexandria database"}, "values": {"anisotropy_constant_MJ_per_m3": null}, "ground_state": {"method": "r²SCAN+U", "program": "dft", "energy_above_hull_meV_per_atom": 217, "magnetic_order": "ferromagnetic", "kind_of_order_is_decided_in_this_method": false}, "notes_on_the_results": {"notes": ["None of the figures below is given as a value, since it is an oxide or a halide that comes out as a metal, which is often false and then spoils the anisotropy.", "Spin–orbit coupling is added to the collinear state by second variation. In r²SCAN the spin moments within atomic spheres are Cu 0.14, Ni 1.48, O1 0.05, O2 0.06 μB. This calculation leaves out the U, so its moments and gap differ from the ground state's. The net spin moment gives μ₀M = 0.26 T.", "The easiest direction comes out as a. Spins along b cost 0.095 meV per magnetic atom more, and along c, the hardest, 0.107. The barrier between the first two is K = 0.165 MJ/m³, to within about 0.029 from the k-points and their smearing.", "Orbital moments within atomic spheres, in second variation, with the spins along a and then along b, and positive where parallel to the atom's spin: Cu 0.030 and 0.013; Ni 0.088 and 0.091 μB.", "The remaining notes are on the crystal's structure and ground state.", "Another structure of this formula, one built by analogy with a form of Cu₂NiSnO₄, in space group P2/m, lies 210 meV per atom below the crystal.", "The magnetic order is undecided, since the lowest states are too close to rank with confidence.", "The crystal comes out as a metal with its U, which suits insulators: a U favours moments, and an order of charges or orbitals that would open a gap can be missed."]}, "run_times": {"this_property": ["r²SCAN single point with force-theorem magnetic anisotropy, 2 runs (8 atoms, 432 k-points, spin-polarised): 46 s and 1.8 min (3,456-point k-mesh for the non-self-consistent bands) on 16 vCPUs (AMD EPYC).", "pymatgen, Ewald sums of magnetic dipoles: 1 s on 4 vCPUs (AMD EPYC).", "Together these used 41 vCPU-minutes."]}}